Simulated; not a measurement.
{"fragment": "OH", "formula": "HO", "covered_by": "(CH3)3CN*, 5 in the cell, or 2.9 a nm²", "face": "Mo(110)", "about": "Part of a network of reactions for the thermal atomic layer deposition of Mo on itself. The slab was cut from the crystal at rev-vdW-DF2's lattice (a = 3.149 Å), and is 6.7 Å thick, with its lowest 50% of atoms held. In rev-vdW-DF2's tests of this slab with Cl, CO and an adatom, a finer k-mesh than the energies' moved an energy of adsorption by up to 0.03 eV (1.5%), a wider cell (where the site was the same) by 0.02 eV (0.8%), and more held layers by 0.02 eV (0.9%), where the percentages are of those energies' mean size. ", "method": "Plane-wave PAW DFT in our DFT code. rev-vdW-DF2 made the structures and vibrations, from starts that learned potentials proposed, and r²SCAN+rVV10, optB88-vdW and RPBE are single points on those structures. optB88-vdW is close kin to rev-vdW-DF2, so their agreement shows little. RPBE has no dispersion, so it binds large fragments too weakly, to the slab and to each other. A star marks what is adsorbed. Energies are electronic, with no zero-point energy unless they say so. PET-MAD ran with D3 dispersion. The slab is Mo100, with its lowest 50 atoms held, in a cell of 1.75 nm² by 25 Å, with a dipole correction. Its k-mesh is 2×2 shifted for structures and 3×3 for energies, which are extrapolated from a Gaussian smearing of 0.2 eV. Each energy had a search for lower electronic states. rev-vdW-DF2's also tested for a magnet, and the other methods have spin only where it found one. In a bond or a structure the slab's atoms are marked (s) and the layer's (l), and z is from the slab's highest atom under the layer alone. Atoms count as bonded within 1.22 times the sum of their covalent radii plus 0.1 Å, and hollows of different stacking aren't told apart. Wavenumbers are with the slab held still, so by the reduced mass the stretch of a bond to one of its atoms is too low, by up to about half where that atom is much the lighter. The layer is held still too, so the stretch of a heavy atom's bond to one of its light atoms can be several times too low. The layer's copies are spectators, and whatever the equation names is added to them. Every structure has that same count, which stay whole on the slab but are arranged anew, and its energy is taken against the layer alone, as its own search arranged it, which needn't be the lowest way. What is added can squeeze the spectators into the rest of a small cell, which can cost more than on a wide face at this coverage. Only a metal atom that is added, bare or in a complex, may bond to spectators, and not if one of its ligands is their like. Any other bond to one counts as another species, and so as another step. Whether such a layer would form, or last at a process's temperature, isn't tested here.", "the_layer_alone_in_rev-vdW-DF2": {"copies_by_their_bonds": {"N to 3 Mo": 5}}, "known_errors": ["Against 9 binding energies of H, O and small molecules on Ru, Rh and Ir, derived from measurements, the mean absolute error was 0.33 eV (29% of the mean size) in rev-vdW-DF2, 0.49 (43%) in r²SCAN+rVV10, 0.33 (29%) in optB88-vdW and 0.29 (25%) in RPBE. In rev-vdW-DF2, all of them were too strong. RPBE's error is mostly that of NH₃ and two alkanes, which it binds too weakly or not at all. In rev-vdW-DF2, 7 differences between them of over 0.2 eV (0.61 on average) were 25% off, and 100% had the right sign. So rev-vdW-DF2 missed our pass mark (0.2 eV and 25%, with differences under 50% off and 85% right in sign). Trends between faces are barely tested. No measured case had a halogen, a precursor or a large ligand, or was on Mo or a compound.", "That check is of clean faces. Among spectators only two values were checked, water's binding among O on Ru and CO's barrier to burning among O on Rh (with 0.44 of a layer, against the measured 0.5), and the mean absolute error was 0.18 eV (20% of the mean size) in rev-vdW-DF2, 0.33 (37%) in r²SCAN+rVV10, 0.18 (21%) in optB88-vdW and 0.27 (30%) in RPBE. These are too few for a pass.", "A lower arrangement may exist. A fragment that is no step's reactant has seldom had such a start.", "Of 161 random states and tops on covered faces, a search twice as long from another seed found one lower by over 0.1 eV for 29 (18%), by 1.12 eV at most, and only a higher one for 25. It found one for 1 of the 2 that had none.", "In 14 random cases with no spin in the narrower cells, VASP's r²SCAN+rVV10 gave the saddles' heights over their two ends within 0.008 eV of this program's on average (1.0% of their mean size), and 0.04 eV at worst."], "search": "The learned potential PET-MAD relaxed 73 starts, and then 32 changes to the lowest. Some were set aside, as a spectator broke up (15 starts). Another learned potential relaxed the lowest again. DFT relaxed 4 of the proposed structures.", "reaction": "H2O(g) → OH* + 0.5 H2(g)", "its_energy_eV": {"covered": {"rev-vdW-DF2": -1.32, "r²SCAN+rVV10": -1.47, "optB88-vdW": -1.4, "RPBE": -0.65, "range": "0.82 eV, 68% of their mean size (0.15 eV without RPBE)", "signs": "agree"}, "clean": {"rev-vdW-DF2": -1.41, "r²SCAN+rVV10": -1.56, "optB88-vdW": -1.47, "RPBE": -0.88}}, "rise_from_the_clean_face_eV": {"rev-vdW-DF2": 0.09, "r²SCAN+rVV10": 0.09, "optB88-vdW": 0.07, "RPBE": 0.23, "range": "0.16 eV, 133% of their mean size (0.02 eV without RPBE)", "signs": "agree"}, "in_rev-vdW-DF2": {"bonded": "O to 3 Mo", "bonded_on_the_clean_face": "O to 3 Mo", "bonds_to_the_slab_Å": {"O1–Mo(s)": [2.14, 2.22, 2.23]}, "own_bonds_Å": {"O1–H2": 0.97}, "bader_charge_e": -0.64, "bader_charges_e": {"O1": -1.21, "H2": 0.57}, "work_function_eV": {"the_layer_alone": 3.5, "with_it": 3.39}, "wavenumbers_cm-1": "256 283 423 527 581 3601", "to_the_nearest_spectators_Å": ["H2–H(l) 2.27", "H2–H(l) 2.31", "H2–H(l) 2.38"], "structure_Å": "O1 0.00 0.00 1.33; H2 0.05 -0.06 2.30; Mo(s) -1.50 -0.93 -0.04; Mo(s) 0.22 1.72 -0.05; Mo(s) 1.29 -0.91 -0.12; H(l) 0.77 -2.12 2.93; H(l) -1.68 1.35 2.88; H(l) 2.35 -0.21 2.88"}, "notes": ["Some of the clean face's values are from a cell of another width."], "run_times": ["a search for a fragment's layers with the learned potential PET-MAD (226 atoms): 4,236 s on 16 vCPUs (AMD EPYC).", "anneals by molecular dynamics, and relaxations with a learned potential, and not DFT (170 atoms): 142 s on one shared H100.", "relaxations with a learned potential, and not DFT, 2 runs (170 to 172 atoms): 2 to 3 s each on one shared H100.", "rev-vdW-DF2 relaxation of a slab in our DFT code, 8 runs (170 to 172 atoms): 277 to 822 s each on 16 vCPUs (AMD EPYC, Intel Xeon).", "a run of our DFT code that needed more memory, 2 runs (170 to 172 atoms): 297 to 553 s each on 16 vCPUs (AMD EPYC, Intel Xeon).", "rev-vdW-DF2 single point on a slab in our DFT code, with a search for lower electronic states, 2 runs (170 to 172 atoms): 303 to 374 s each on 32 vCPUs (AMD EPYC).", "a search for a fragment's poses with the learned potential PET-MAD (102 atoms): 209 s on 16 vCPUs (Intel Xeon).", "a search for a fragment's poses among spectators with the learned potential PET-MAD (172 atoms): 1,531 s on 16 vCPUs (Intel Xeon).", "r²SCAN+rVV10 single point on a slab in our DFT code, with a search for lower electronic states, 2 runs (170 to 172 atoms): 345 to 417 s each on 16 vCPUs (AMD EPYC, Intel Xeon).", "optB88-vdW single point on a slab in our DFT code, with a search for lower electronic states, 2 runs (170 to 172 atoms): 108 to 231 s each on 16 vCPUs (AMD EPYC).", "RPBE single point on a slab in our DFT code, with a search for lower electronic states, 2 runs (170 to 172 atoms): 95 to 125 s each on 16 vCPUs (AMD EPYC, Intel Xeon).", "rev-vdW-DF2 single point on a slab in our DFT code, with a search for lower electronic states (170 atoms): 82 s on 16 vCPUs (AMD EPYC).", "rev-vdW-DF2 force constants of an adsorbate by finite differences in our DFT code (172 atoms): 1,375 s on 16 vCPUs (Intel Xeon)."]}